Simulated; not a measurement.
{"film": "NiSi", "face": "NiSi(010)", "precursor": "Ni(Me-amd)2", "co_reactants": ["SiHCl3", "H2"], "abbreviations": {"HMe-amd": "N,N'-dimethylacetamidine, C4H10N2", "Me-amd": "N,N'-dimethylacetamidinate, C4H9N2"}, "about": "A calculated cycle of thermal atomic layer deposition (ALD), in growth on one face of the film itself, so it says nothing of nucleation on another material. Its values are calculated, and use a measurement only where they say so. The precursor and the process may never have been tried, and volatility wasn't calculated. * marks an adsorbed species, (g) a gas and (s) a solid. Formulas show which atoms are joined, and no multiple bonds.", "caveat": "In rev-vdW-DF2's tests of this slab with Cl, CO and an adatom, a finer k-mesh than the energies' moved an energy of adsorption by up to 0.01 eV (0.9%), a wider cell (where the site was the same) by 0.05 eV (3.9%), and more held layers by 0.03 eV (2.3%), where the percentages are of those energies' mean size. Large adsorbates in the wide cell also shift the top atoms sideways, by up to 0.5 Å, which those tests don't cover. ", "series": ["Thermal ALD on NiSi(010) with SiHCl3 and then H2, in which the metal's precursor changes", "Thermal ALD on NiSi(010) from Ni(Me-amd)2, in which the co-reactant changes", "Thermal ALD from Ni(Me-amd)2 and SiHCl3 and then H2, in which the film or its face changes"], "conditions": "Ni(Me-amd)2 at 10 Pa for 2 s, then SiHCl3 at 100 Pa for 10 s, then H2 at 100 Pa for 10 s, each followed by 5 s in vacuum.", "method": {"slab": "The slab was cut from the crystal at rev-vdW-DF2's lattice (a = 5.156, b = 3.364, c = 5.600 Å), and is 6.7 Å thick, with its lowest 40% of atoms held and Ni and Si outermost. In rev-vdW-DF2 its surface energy is 16% above that of the lowest face that was tried, (111), at chemical potentials midway between those of the film's equilibria with its two neighbouring solids.", "dft": "Plane-wave PAW DFT in our DFT code. Each adsorbed fragment and each step was calculated alone on a slab about 11 to 14 Å wide. Learned potentials proposed poses and paths, and rev-vdW-DF2 gave the structures and the adsorbates' harmonic vibrations. r²SCAN+rVV10, optB88-vdW and RPBE are single points on those. optB88-vdW is close kin to rev-vdW-DF2, so their agreement shows little. RPBE has no dispersion, and can leave a molecule unbound on those structures, which acts as a false barrier to its landing, so its kinetics means little for bulky precursors.", "network": "The steps were listed by rule: the loss of each ligand, the scissions of small fragments, chosen transfers of H and of ligands, and the ways to volatile products. A step outside that list may be faster. A metal complex or silane that any of our cycles doses is taken only in the pose in which it lands, even where a step makes it on the face. Some have a form that is lower by 0.2 to about 2 eV, so such a step can be far too slow. A larger ligand breaks down only by the one or two routes that a rough search with the learned potential PET-MAD found easiest, and takes H in one order. That choice matters: for one Ru precursor, adding other cycles' carbon fragments cut the growth 7 to 600 times, and the precursor's own deposition thousands of times.", "rates": "Harmonic transition-state theory, on the adsorbates' own modes less a saddle's lowest, with those under 50 cm⁻¹ raised to that, and ideal gases with their full entropy. There's no tunnelling, and equivalent paths count once. Diffusion and a molecule's landing in its adsorbed state are assumed to have no barrier. An atom joins or leaves a solid, with no barrier, as a bare adatom. On a flat face a lone one usually lies well above the solid, so the last ligand may leave more easily at a real step or island. A metal atom can also do so with one of the face's O, as at a kink, and in a further run with one halogen. Either can give etching, which may or may not be real. Where DFT's layers of a compound film's own elements, or of Al or Zn, gather into islands, atoms also pass straight between those and the solids, which can speed etching as well as growth, though a step's values are a lone adatom's. Other atoms first have to leave theirs.", "simulation": "Our own mean-field rate equations, with 15 sites a nm² and nothing fitted to measurements, ran from the clean face for up to 100 cycles. Residues can go on building up for thousands, so even a growth that isn't marked as still changing may later fall, or stop. By-products never return, one with a metal, Si or B but no C or H leaves no faster than its vapour pressure in that functional allows (where it isn't also a reactant, and the calculated solids and 100 Pa of O2 can make it up; RPBE's is often many powers of ten above the others', and can give false etching), and the face keeps its structure. In a cycle, residues stay on top and block the face, and a solid that their chemical potentials favour is only noted. The precursor was also run by itself, on the steps that all its cycles on this face share, and once more with its metal's carbides, nitrides, oxides and phosphides free to grow and one atomic layer of the film within reach. Any carbon of its own can also become graphite, with no barrier, in a third such run, and in no other. In those three its own O, and its N except on a nitride, are crowded as its other fragments are. No other solid has a surface of its own, so the model can miss the growth of an oxide that ends a real window. The cycles ended sooner only where they repeated exactly, or were very slow to integrate. Any others are marked as still changing if their deposit varied by over 5% plus 0.005 atoms a nm² in the last 30, unless they swing. A swing's mean can depend on the time steps. The metal and each calculated compound of the film's two elements can grow, with no barrier to nucleation or to mixing, though a bare metal atom reaches a compound only through its pure solid, and one atomic layer of the earlier film can react in each cycle, or in the whole of a reactant's run by itself. Many windows rest on that depth. Si or B that nothing takes up stays adsorbed, so its dose limits itself by assumption. Bare foreign adatoms that are under 1e-20 a site name no solid, unless the face also holds islands of them, or bare carbon chains.", "crowding": "A fragment's binding weakens as in DFT's layers of it, or of one with the same two or more atoms other than H, and steeply beyond the densest, which a small cell can make too sharp for a large ligand. Any other, and NH3, is raised by the layer's spreading pressure times its van der Waals footprint, and if it's volatile by at most its binding. Any attraction in DFT's layers is left out, unless single atoms gather into islands. A gas with a calculated vapour pressure counts as volatile above 1e-4 Pa, a sharp switch that can itself start or stop the growth. Only this cycle's own layers lend their curves, so another cycle on this face may crowd the same fragment differently. A molecule that may lie on top of the layer takes almost no room, so one that evaporates slowly can pile up past a layer. A metal complex's saddle is raised as its reactants are, and any other by the mean of its two sides. There are no hydrogen bonds between unlike species, so NH3 and H2O are hindered too much. In 5678 of our rev-vdW-DF2 calculations of a fragment or a saddle in a layer of another, made after this rule was chosen, the mean rise was 0.52 eV, and 0.80 eV by this rule, whose mean error was 0.50 eV (77% of the rises' mean size). 40% of those layers were of O, CO, Cl or F, and 75% on pure metals. A full layer can jam, since a step's products need their whole size in it, which can give a false lack of growth. Growth can be very sensitive to those sizes: making one residue 7% smaller cut one cycle's a hundredfold, and giving fragments that differ only in H their own sizes, in place of one, moved some onsets by over 200 K, in several functionals alike. The model also assumes that H crowds only H, that bare metal atoms crowd only each other, that a co-reactant's own O, N, halogen, Si, B, Al or Zn species crowd only each other (but for O beside a halide or oxide precursor), and that all the rest crowd each other. In DFT's layers those groups do crowd each other. The assumption stands in for a real layer's defects and for reactions on top of it, so the groups' amounts can add up to more than a real face holds. One further run has a single group. Where a layer was calculated in two cells, and its lone fragment binds more strongly in the wider one than in the narrower, that gain is left out, as is any smaller repulsion."}, "checks_against_measurements": ["This model missed our pass mark against published processes (70% of each outcome right, and temperatures within 50 K, better than guessing their median and 75% in order). So did an earlier version, whose cases guided its changes. It ran at its own doses, on flat faces, and is fitted to no case, but wasn't built blind to any. Growth counted, self-limited or not, at any temperature that the paper tried, unless one foreign solid stayed favoured. The figures are rev-vdW-DF2's. Its new cases are too few for a pass. Of 6 processes that grew the metal, it grew it in 3, but all of those are just old cases with one more dose. In 6 that grew an oxide or a nitride, it grew no metal, but nothing else either. For 7 precursors, its temperatures of decomposition were a mean 219 K from the published ones (42% of the absolute temperature; +162 K with its sign), or 120 K (23%; +40 K) if their carbon can become graphite, against 85 K for guessing their median. Many of the published ones are only upper bounds, and one is disputed. On the old cases, which are no test of the changes, it grew the metal in 19 of the 24 that did (RPBE in 4, and rev-vdW-DF2 in 2 if every adsorbate crowds every other), and wrongly in 3 of the 11 that didn't. It was off by 78 K (16%; +58 K) in 18 lowest reported temperatures of growth, against 47 K for guessing, and by 267 K (50%; +255 K) in 8 of decomposition, or 126 K (24%; +37 K) with graphite, against 86 K. Temperatures outside 50 to 650 °C count as those ends, and without graphite 9 of the 15 precursors didn't decompose below 650 °C. Most of the processes that grew the metal burn the ligands of Ru, Rh or Ir, and none confirms the model's growth from a chloride, or of a silicide or an aluminide.", "The model also missed our pass mark on published processes for Co, Cu, Ni, Pt, W and four nitrides, with no silicide or aluminide among them. They were listed beforehand, but the model was then changed after runs on closely related cycles, and a few weren't calculated. In rev-vdW-DF2 it grew the metal in 13 of 15 that did (7 if every adsorbate crowds every other, and 4 in RPBE), though two of those were only a Cu precursor's own decomposition. The count stayed at 13 until more of nitrogen's steps were added, which made it 14, but that came after these results had been seen, so the gain is no test. It grew the metal in just 2 of 12 more that had been set aside as poorer tests. It grew a conducting nitride in 2 of 10 that did, and only from 450 °C. Of 28 that gave an oxide, another nitride or nothing, it wrongly grew the conductor in 11 (4 with that crowding), and nothing in 14. With O₂ or O₃ as the only co-reactant, all 12 processes of Co, Cu, Ni and W really gave oxides, but it gave the metal in 7. It was off by a mean 122 K (23% of the absolute temperature; +89 K with its sign) in 11 lowest reported temperatures of growth, most of all on the nitrides, against 79 K for guessing their median. In 11 temperatures of decomposition, many only bounds and none on Cu or Ni, it was off by 264 K (51%; +264 K), or 135 K (26%; +84 K) with graphite, against 66 K. Those figures count as 650 °C the 2 that didn't grow below that, and the 7 that didn't decompose (1 with graphite).", "Against the tabulated enthalpies of 26 whole reactions of 12 precursors (halides, carbonyls and RuO₄), for each molecule of precursor, the mean absolute error was 1.57 eV (47% of the mean size) in rev-vdW-DF2, 1.59 (47%) in r²SCAN+rVV10, 1.94 (57%) in optB88-vdW and 1.76 (52%) in RPBE. Every one was too far uphill in every method, so the methods' spread doesn't show this error. VASP repeated three of them in all but RPBE, and was a further 0.05 to 0.36 eV uphill (2% to 13% of the error). In rev-vdW-DF2, 93 differences between them of over 0.3 eV (5.1 on average) were 15% off, and 95% had the right sign. So rev-vdW-DF2 missed our pass mark (0.5 eV and 15%). For 3 that burn two precursors' ligands, the mean absolute error was 5.53 eV (8.9% of the mean size) in rev-vdW-DF2, 4.46 (7.1%) in r²SCAN+rVV10, 5.67 (9.1%) in optB88-vdW and 4.88 (7.8%) in RPBE. So rev-vdW-DF2 missed our pass mark (the same).", "Against 15 barriers of small molecules on Ru, Rh, Ir and NiAl, derived from measurements (three are those of functionals that match molecular beams, one of them RPBE), the mean absolute error was 0.41 eV (46% of the mean size) in rev-vdW-DF2, 0.50 (55%) in r²SCAN+rVV10, 0.35 (39%) in optB88-vdW and 0.16 (18%) in RPBE. On average rev-vdW-DF2 put the 7 from the gas 0.56 eV (77%) too low, the 5 splittings on the surface 0.29 eV (31%) too low and the 3 recombinations 0.28 eV (22%) too high. In rev-vdW-DF2, 29 differences between them of over 0.2 eV (0.87 on average) were 58% off, and 86% had the right sign. So rev-vdW-DF2 missed our pass mark (0.2 eV and 25%, with differences under 50% off and 85% right in sign). RPBE met it. Trends between faces are barely tested. No measured case had a halogen, a precursor or a large ligand, or was on Mo or a silicide.", "Against 9 binding energies of H, O and small molecules on Ru, Rh and Ir, derived from measurements, the mean absolute error was 0.33 eV (29% of the mean size) in rev-vdW-DF2, 0.49 (43%) in r²SCAN+rVV10, 0.33 (29%) in optB88-vdW and 0.29 (25%) in RPBE. In rev-vdW-DF2, all of them were too strong. RPBE's error is mostly that of NH₃ and two alkanes, which it binds too weakly or not at all. In rev-vdW-DF2, 7 differences between them of over 0.2 eV (0.61 on average) were 25% off, and 100% had the right sign. So rev-vdW-DF2 missed our pass mark (0.2 eV and 25%, with differences under 50% off and 85% right in sign). Trends between faces are barely tested. No measured case had a halogen, a precursor or a large ligand, or was on Mo or a compound."], "this_network": {"fragments": 89, "steps": {"with a saddle": 132, "with no saddle on their lowest proposed path": 6, "with an estimated top": 5, "dropped, since a fragment of theirs falls apart by itself": 1}, "layers": 18}, "how_steps_are_given": "Each functional's list is the reaction energy and the barrier (electronic, in eV), and log10 of the rate constant per second at 200, 300 and 400 °C. All are for the bare face, and count from reactants that lie apart, so crowding changes them. A rate is the constant times each reactant's coverage, and a landing's is for one site at its dose's pressure. The bonds and the prefactor are rev-vdW-DF2's, and the prefactor goes with the electronic barrier at 300 °C. The lists of fastest steps rank only scissions, chosen transfers and desorption, and not additions or most other reverse steps, which may be faster.", "cycle": {"simulation": "rev-vdW-DF2's at 150 °C", "outcome": "unlimited growth, off the film's composition, with solid C favoured", "its last cycle's balance for each Ni atom, to two figures, without traces but with side reactions, which an endless supply of gas can make huge": "Ni(Me-amd)2(g) + 0.4 SiHCl3(g) → 0.027 Ni31Si12(s) + 0.062 Ni2Si(s) + 0.013 Ni3Si(s) + 2 CH3NC(CH3)NCH2(g) + 0.6 H2(g) + 1.2 HCl(g)", "doubt": "For its gases to leave at 150 °C, the model's crowding has to weaken their binding: CH3NC(CH3)NCH2's by at least 2.0 eV. On a real face they may stay, or react in another way.", "route": "One closed route along that cycle's net flows, for one unit of Ni31Si12. Others run beside it, so its net reaction needn't be the balance. On balance this route takes up no H2.", "net": {"reaction": "31 Ni(Me-amd)2(g) + 12 SiHCl3(g) → Ni31Si12(s) + 62 CH3NC(CH3)NCH2(g) + 19 H2(g) + 36 HCl(g)", "electronic energy, and free energy at 200, 300 and 400 °C with each gas at 1 bar, in eV": {"rev-vdW-DF2": [62.92, 1.37, -9.38, -20.17], "r²SCAN+rVV10": [74.44, 12.89, 2.13, -8.66], "optB88-vdW": [66.76, 5.21, -5.55, -16.34], "RPBE": [51.51, -10.04, -20.79, -31.58]}, "agreement": "The functionals disagree on the sign at 300 °C, where they differ by up to 22.92 eV, or 242% of its mean size.", "by_other_methods": {"about": "Enthalpy at 298 K, partly from measurement. The gases and the solid's free atoms are in each method, in Gaussians, with rev-vdW-DF2's vibrations. The atoms condense by their elements' measured enthalpies of sublimation (CRC Handbook, 2000), and a compound forms from its elements in rev-vdW-DF2. It has no spin–orbit coupling, whose lowering of a heavy atom would put deposition further downhill. No rate or simulation uses it. Against the tabulated enthalpies of 12 reductions of gaseous halides and oxides by H₂, the mean absolute error was 0.46 eV (20% of the mean size) in ωB97M-V, 0.55 (23%) in ωB97M(2) and 0.35 (15%) in CCSD(T). So ωB97M-V missed our pass mark (0.5 eV and 15%). On the 26 reactions by which the slabs' methods were checked, the mean absolute error was 0.72 eV (21% of the mean size) in ωB97M-V, 0.85 (25%) in ωB97M(2) and 0.32 (9.4%) in CCSD(T). On the 3 that burn ligands, the mean absolute error was 1.68 eV (2.7% of the mean size) in ωB97M-V, 1.68 (2.7%) in ωB97M(2) and 0.32 (2.1%) in CCSD(T) (on the 1 that gave a value). No scored case had Rh or Ir. The double hybrid ωB97M(2) can break down on Ni and Co complexes: it gives 4.0 eV for Ni(CO)4 → Ni + 4 CO, over twice CCSD(T)'s 1.9. No scored case had Co.", "enthalpy_at_25_°C_eV": {"CCSD(T)": 61.81, "ωB97M-V": 48.73, "ωB97M(2)": 76.7}}}, "doses": [{"dose": "Ni(Me-amd)2", "sum": "31 Ni(Me-amd)2(g) → 31 Ni* + 62 CH3NC(CH3)NCH2(g) + 31 H2(g)", "steps": [{"step": "Ni(Me-amd)2(g) → Ni(Me-amd)2*", "times": "31", "rev-vdW-DF2": [-4.97, 0.0, 3.7, 3.7, 3.7], "r²SCAN+rVV10": [-5.52, 0.0, 3.7, 3.7, 3.7], "optB88-vdW": [-4.86, 0.0, 3.7, 3.7, 3.7], "RPBE": [-2.9, 0.0, 3.7, 3.7, 3.7]}, {"step": "Ni(Me-amd)2* → Ni(Me-amd)* + Me-amd*", "times": "31", "note": "Its lowest proposed path had no saddle. Any further barrier is the height of a pose on that path over the lowest one.", "rev-vdW-DF2": [-1.27, 0.0, 13.0, 13.1, 13.1], "r²SCAN+rVV10": [-1.49, 0.0, 13.0, 12.8, 12.7], "optB88-vdW": [-1.31, 0.0, 13.0, 13.1, 13.1], "RPBE": [0.0, 13.0, 13.1, 13.1], "log10_prefactor": 13.1}, {"step": "Ni(Me-amd)* → Ni(CH3NC(CH3)NCH2)* + H*", "times": "31", "rev-vdW-DF2": [-0.53, 1.17, 1.7, 3.6, 4.9], "r²SCAN+rVV10": [-0.65, 1.28, 0.6, 2.7, 4.2], "optB88-vdW": [-0.54, 1.24, 0.9, 3.0, 4.4], "RPBE": [-0.56, 1.35, -0.2, 2.0, 3.6], "bonds_at_the_saddle": "C–H 1.67 Å", "log10_prefactor": 13.9}, {"step": "Ni(CH3NC(CH3)NCH2)* → Ni* + CH3NC(CH3)NCH2*", "times": "31", "note": "Its lowest proposed path had no saddle. Any further barrier is the height of a pose on that path over the lowest one.", "rev-vdW-DF2": [-0.06, 7.8, 8.5, 9.0], "r²SCAN+rVV10": [-0.12, 0.4, 7.5, 8.3, 8.8], "optB88-vdW": [-0.05, 0.36, 8.0, 8.6, 9.1], "RPBE": [0.06, 0.48, 6.7, 7.6, 8.2], "log10_prefactor": 11.8}, {"step": "Me-amd* → CH3NC(CH3)NCH2* + H*", "times": "31", "rev-vdW-DF2": [-0.35, 1.18, 1.9, 3.7, 5.1], "r²SCAN+rVV10": [-0.51, 1.19, 1.8, 3.6, 5.0], "optB88-vdW": [-0.34, 1.22, 1.5, 3.4, 4.8], "RPBE": [-0.2, 1.48, -1.4, 1.1, 2.8], "bonds_at_the_saddle": "C–H 1.64 Å", "log10_prefactor": 14.1}, {"step": "CH3NC(CH3)NCH2* → CH3NC(CH3)NCH2(g)", "times": "62", "rev-vdW-DF2": [3.85, 3.85, -20.0, -13.1, -8.2], "r²SCAN+rVV10": [4.38, 4.38, -25.7, -17.7, -12.2], "optB88-vdW": [3.83, 3.83, -19.9, -13.0, -8.1], "RPBE": [2.4, 2.4, -4.6, -0.4, 2.6], "log10_prefactor": 20.8}, {"step": "2 H* → H2*", "times": "31", "rev-vdW-DF2": [0.8, 1.15, 1.7, 3.8, 5.2], "r²SCAN+rVV10": [1.01, 1.35, -0.4, 2.0, 3.7], "optB88-vdW": [0.84, 1.24, 0.8, 3.0, 4.6], "RPBE": [0.77, 1.17, 1.5, 3.6, 5.1], "bonds_at_the_saddle": "H–H 1.38 Å", "log10_prefactor": 13.9}, {"step": "H2* → H2(g)", "times": "31", "rev-vdW-DF2": [0.1, 0.1, 13.0, 13.1, 13.1], "r²SCAN+rVV10": [0.2, 0.2, 13.0, 13.1, 13.1], "optB88-vdW": [0.05, 0.05, 13.0, 13.1, 13.1], "RPBE": [-0.11, 0.0, 13.0, 13.1, 13.1], "log10_prefactor": 13.9}]}, {"dose": "SiHCl3", "sum": "42 Ni* + 12 SiHCl3(g) → 12 Ni2Si(s) + 18 NiCl2* + 12 H*", "steps": [{"step": "SiHCl3(g) → SiHCl3*", "times": "12", "rev-vdW-DF2": [-1.02, 0.0, 4.8, 4.8, 4.8], "r²SCAN+rVV10": [-1.24, 0.0, 4.8, 4.8, 4.8], "optB88-vdW": [-0.98, 0.0, 4.8, 4.8, 4.8], "RPBE": [0.14, 0.14, -1.1, -0.7, -0.3]}, {"step": "SiHCl3* → SiCl3* + H*", "times": "12", "rev-vdW-DF2": [-0.49, 0.01, 12.4, 12.4, 12.4], "r²SCAN+rVV10": [-0.56, 0.0, 12.4, 12.4, 12.4], "optB88-vdW": [-0.56, 0.0, 12.5, 12.5, 12.5], "RPBE": [-0.63, 0.0, 12.6, 12.6, 12.6], "bonds_at_the_saddle": "Si–H 1.89 Å", "log10_prefactor": 12.5}, {"step": "SiCl3* → SiCl2* + Cl*", "times": "12", "rev-vdW-DF2": [-0.71, 0.1, 11.0, 11.2, 11.3], "r²SCAN+rVV10": [0.12, 10.9, 11.1, 11.2], "optB88-vdW": [-0.66, 0.17, 10.3, 10.6, 10.8], "RPBE": [-0.67, 0.31, 8.8, 9.4, 9.8], "bonds_at_the_saddle": "Si–Cl 2.67 Å", "log10_prefactor": 12.1}, {"step": "SiCl2* → SiCl* + Cl*", "times": "12", "rev-vdW-DF2": [-0.34, 0.41, 8.3, 9.1, 9.6], "r²SCAN+rVV10": [-0.32, 0.52, 7.1, 8.1, 8.8], "optB88-vdW": [-0.3, 0.41, 8.3, 9.1, 9.6], "RPBE": [-0.4, 0.43, 8.1, 8.9, 9.4], "bonds_at_the_saddle": "Si–Cl 2.30 Å", "log10_prefactor": 12.7}, {"step": "SiCl* → Cl* + Si*", "times": "12", "rev-vdW-DF2": [0.02, 0.48, 7.3, 8.2, 8.8], "r²SCAN+rVV10": [-0.08, 0.54, 6.7, 7.7, 8.4], "optB88-vdW": [0.05, 0.48, 7.3, 8.2, 8.8], "RPBE": [0.17, 0.63, 5.7, 6.9, 7.7], "bonds_at_the_saddle": "Si–Cl 2.17 Å", "log10_prefactor": 12.4}, {"step": "Ni* + Cl* → NiCl*", "times": "18", "rev-vdW-DF2": [0.16, 0.27, 9.5, 10.0, 10.4], "r²SCAN+rVV10": [0.2, 0.32, 9.0, 9.6, 10.0], "optB88-vdW": [0.16, 0.3, 9.3, 9.8, 10.2], "RPBE": [0.18, 0.32, 9.0, 9.6, 10.0], "bonds_at_the_saddle": "Ni–Cl 2.29 Å", "log10_prefactor": 12.4}, {"step": "NiCl* + Cl* → NiCl2*", "times": "18", "rev-vdW-DF2": [0.52, 0.54, 6.5, 7.5, 8.2], "r²SCAN+rVV10": [0.62, 0.67, 5.2, 6.4, 7.3], "optB88-vdW": [0.56, 0.56, 6.4, 7.4, 8.2], "RPBE": [0.51, 0.53, 6.6, 7.6, 8.3], "bonds_at_the_saddle": "Ni–Cl 2.88 Å", "log10_prefactor": 12.3}, {"step": "Ni* → Ni(s)", "times": "24", "reaction_energy_eV": {"rev-vdW-DF2": 0.43, "r²SCAN+rVV10": 0.46, "optB88-vdW": 0.39, "RPBE": 0.47}}, {"step": "2 Ni(s) + Si* → Ni2Si(s)", "times": "12", "reaction_energy_eV": {"rev-vdW-DF2": -1.33, "r²SCAN+rVV10": -1.29, "optB88-vdW": -1.25, "RPBE": -1.28}}]}, {"dose": "H2", "sum": "12 Ni2Si(s) + 18 NiCl2* + 12 H2(g) + 12 H* → Ni31Si12(s) + 11 Ni* + 36 HCl(g)", "steps": [{"step": "NiCl2* → NiCl* + Cl*", "times": "18", "rev-vdW-DF2": [-0.52, 0.02, 12.1, 12.1, 12.2], "r²SCAN+rVV10": [-0.62, 0.05, 11.7, 11.8, 11.9], "optB88-vdW": [-0.56, 0.0, 12.4, 12.4, 12.4], "RPBE": [-0.51, 0.02, 12.0, 12.1, 12.1], "bonds_at_the_saddle": "Ni–Cl 2.88 Å", "log10_prefactor": 12.3}, {"step": "H2(g) → H2*", "times": "12", "rev-vdW-DF2": [-0.1, 0.0, 4.6, 4.6, 4.6], "r²SCAN+rVV10": [-0.2, 0.0, 5.6, 5.4, 5.3], "optB88-vdW": [-0.05, 0.0, 4.1, 4.2, 4.3], "RPBE": [0.11, 0.11, 2.4, 2.8, 3.1]}, {"step": "31/7 Ni2Si(s) → 2/7 Ni31Si12(s) + Si*", "times": "2.71", "reaction_energy_eV": {"rev-vdW-DF2": 0.96, "r²SCAN+rVV10": 1.01, "optB88-vdW": 0.88, "RPBE": 0.92}}, {"step": "NiCl* → Ni* + Cl*", "times": "18", "rev-vdW-DF2": [-0.16, 0.11, 11.3, 11.5, 11.7], "r²SCAN+rVV10": [-0.2, 0.12, 11.2, 11.4, 11.6], "optB88-vdW": [-0.16, 0.14, 11.0, 11.3, 11.4], "RPBE": [-0.18, 0.14, 11.0, 11.2, 11.4], "bonds_at_the_saddle": "Ni–Cl 2.29 Å", "log10_prefactor": 12.5}, {"step": "H2* → 2 H*", "times": "12", "rev-vdW-DF2": [-0.8, 0.35, 9.9, 10.4, 10.8], "r²SCAN+rVV10": [-1.01, 0.33, 10.0, 10.5, 10.8], "optB88-vdW": [-0.84, 0.4, 9.4, 10.0, 10.4], "RPBE": [-0.77, 0.39, 9.4, 10.0, 10.4], "bonds_at_the_saddle": "H–H 1.38 Å", "log10_prefactor": 13.5}, {"step": "Cl* + H* → HCl*", "times": "36", "rev-vdW-DF2": [1.55, 1.62, -3.3, -0.4, 1.6], "r²SCAN+rVV10": [1.82, 1.88, -6.1, -2.7, -0.3], "optB88-vdW": [1.58, 1.67, -3.8, -0.8, 1.3], "RPBE": [1.44, 1.62, -3.2, -0.3, 1.7], "bonds_at_the_saddle": "Cl–H 1.50 Å", "log10_prefactor": 13.9}, {"step": "HCl* → HCl(g)", "times": "36", "rev-vdW-DF2": [0.23, 0.23, 11.7, 12.0, 12.2], "r²SCAN+rVV10": [0.28, 0.28, 11.2, 11.6, 11.8], "optB88-vdW": [0.26, 0.26, 11.5, 11.8, 12.1], "RPBE": [-0.13, 0.0, 13.0, 13.1, 13.1], "log10_prefactor": 14.1}, {"step": "Ni* → Ni(s)", "times": "7", "values": "as above"}, {"step": "3/2 Ni(s) + Si* → 1/2 Ni3Si2(s)", "times": "14/3", "reaction_energy_eV": {"rev-vdW-DF2": -0.99, "r²SCAN+rVV10": -0.96, "optB88-vdW": -0.93, "RPBE": -0.96}}, {"step": "1.192 Ni3Si2(s) → 0.1154 Ni31Si12(s) + Si*", "times": "1.957", "reaction_energy_eV": {"rev-vdW-DF2": 0.38, "r²SCAN+rVV10": 0.39, "optB88-vdW": 0.34, "RPBE": 0.36}}]}]}, "competing_reactions": {"fastest_steps_of_each_reactant_and_ligand": {"Ni(Me-amd)2*": [{"step": "Ni(Me-amd)2* → Ni(Me-amd)* + Me-amd*", "values": "as above"}, {"step": "Ni(Me-amd)2* + H* → Ni(Me-amd)* + HMe-amd*", "note": "Its top isn't a converged saddle, but is held where a learned potential's was.", "rev-vdW-DF2": [-0.8, 0.8, 5.3, 6.8, 7.7], "r²SCAN+rVV10": [-0.9, 0.96, 3.6, 5.3, 6.5], "optB88-vdW": [-0.8, 0.9, 4.2, 5.8, 7.0], "RPBE": [0.82, 5.1, 6.6, 7.6], "log10_prefactor": 13.8}, {"step": "Ni(Me-amd)2* → Ni(CH3NC(CH3)NCH2)(Me-amd)* + H*", "rev-vdW-DF2": [-0.35, 1.05, 3.6, 5.3, 6.5], "r²SCAN+rVV10": [-0.44, 1.19, 2.1, 4.1, 5.5], "optB88-vdW": [-0.42, 0.99, 4.2, 5.8, 6.9], "RPBE": [1.11, 3.0, 4.8, 6.1], "bonds_at_the_saddle": "C–H 2.10 Å", "log10_prefactor": 14.5}, {"step": "Ni(Me-amd)2* → Ni(Me-amd)2(g)", "rev-vdW-DF2": [4.97, 4.97, -30.0, -21.0, -14.7], "r²SCAN+rVV10": [5.52, 5.52, -35.8, -25.8, -18.8], "optB88-vdW": [4.86, 4.86, -28.9, -20.1, -13.9], "RPBE": [2.9, 2.9, -8.0, -2.8, 0.8], "log10_prefactor": 22.7}], "SiHCl3*": [{"step": "SiHCl3* → SiCl3* + H*", "values": "as above"}, {"step": "SiHCl3* → SiHCl2* + Cl*", "rev-vdW-DF2": [-0.59, 0.27, 10.0, 10.5, 10.8], "r²SCAN+rVV10": [-0.68, 0.3, 9.6, 10.2, 10.6], "optB88-vdW": [-0.61, 0.25, 10.1, 10.6, 10.9], "RPBE": [-0.5, 0.26, 10.0, 10.5, 10.8], "bonds_at_the_saddle": "Cl–Si 3.03 Å", "log10_prefactor": 12.8}, {"step": "SiHCl3* → SiHCl3(g)", "rev-vdW-DF2": [1.02, 1.02, 6.6, 8.4, 9.6], "r²SCAN+rVV10": [1.24, 1.24, 4.2, 6.4, 7.9], "optB88-vdW": [0.98, 0.98, 7.0, 8.7, 9.9], "RPBE": [-0.14, 0.0, 13.0, 13.1, 13.1], "log10_prefactor": 17.3}], "H2*": [{"step": "H2* → H2(g)", "values": "as above"}, {"step": "H2* → 2 H*", "values": "as above"}], "Me-amd*": [{"step": "Me-amd* → CH3NC(CH3)NCH2* + H*", "values": "as above"}]}, "the_precursor_alone": {"about": "One dose and purge of the precursor on the clean face at 400 °C, in rev-vdW-DF2's simulation.", "gases_given_off_less_taken_up_per_nm2": {"CH3NC(CH3)NCH2(g)": 16000, "Ni(Me-amd)2(g)": -8200, "H2(g)": 8000, "HMe-amd(g)": 260, "CH3CN(g)": 3.2, "CH3CHNCH3(g)": 2.1, "NH3(g)": 1.9}, "left_on_each_nm2": {"Ni*": 7.0, "N*": 3.2, "C2*": 1.1, "C*": 0.58, "CH*": 0.11}, "one_of_its_routes": "Ni(Me-amd)2(g) → Ni(s) + 2 CH3NC(CH3)NCH2(g) + H2(g)", "steps": [{"step": "Ni(Me-amd)2(g) → Ni(Me-amd)2*", "values": "as above"}, {"step": "Ni(Me-amd)2* → Ni(Me-amd)* + Me-amd*", "values": "as above"}, {"step": "Ni(Me-amd)* → Ni(CH3NC(CH3)NCH2)* + H*", "times": "2", "values": "as above"}, {"step": "Ni(CH3NC(CH3)NCH2)* → Ni* + CH3NC(CH3)NCH2*", "times": "2", "values": "as above"}, {"step": "Ni* + Me-amd* → Ni(Me-amd)*", "rev-vdW-DF2": [0.24, 5.3, 6.7, 7.6], "r²SCAN+rVV10": [0.26, 0.9, 3.5, 5.2, 6.4], "optB88-vdW": [0.26, 5.4, 6.8, 7.7], "RPBE": [0.3, 0.69, 5.9, 7.1, 8.0], "bonds_at_the_saddle": "Ni–N 3.67 Å", "log10_prefactor": 13.1}, {"step": "CH3NC(CH3)NCH2* → CH3NC(CH3)NCH2(g)", "times": "2", "values": "as above"}, {"step": "2 H* → H2*", "values": "as above"}, {"step": "H2* → H2(g)", "values": "as above"}, {"step": "Ni* → Ni(s)", "values": "as above"}]}, "by_thermodynamics": {"about": "Each reactant's most favourable overall reaction by itself or with the film, whatever its rate, among the calculated solids and this network's gases, by rev-vdW-DF2's free energy at 300 °C.", "Ni(Me-amd)2": {"reaction": "23 NiSi(s) + Ni(Me-amd)2(g) → 12 Ni2Si(s) + Si3N4(s) + 8 SiC(s) + 9 H2(g)", "electronic energy, and free energy at 200, 300 and 400 °C with each gas at 1 bar, in eV": {"rev-vdW-DF2": [-8.22, -13.68, -14.43, -15.18], "r²SCAN+rVV10": [-9.9, -15.35, -16.11, -16.86], "optB88-vdW": [-9.29, -14.75, -15.51, -16.26], "RPBE": [-4.71, -10.17, -10.93, -11.68]}, "agreement": "The functionals agree on the sign at 300 °C, where they differ by up to 5.18 eV, or 36% of its mean size."}, "SiHCl3": {"reaction": "1/4 NiSi(s) + SiHCl3(g) → 1/4 NiSi2(s) + 3/4 SiCl4(g) + 1/2 H2(g)", "electronic energy, and free energy at 200, 300 and 400 °C with each gas at 1 bar, in eV": {"rev-vdW-DF2": [0.0, -0.08, -0.09, -0.1], "r²SCAN+rVV10": [-0.03, -0.1, -0.11, -0.12], "optB88-vdW": [0.03, -0.04, -0.05, -0.06], "RPBE": [0.07, 0.0, -0.01, -0.02]}, "agreement": "The functionals agree on the sign at 300 °C, where they differ by up to 0.10 eV."}, "H2": "none"}, "decomposition_in_the_gas": {"method": "Single points in Gaussian bases in our DFT code, on PBE0-D3(BJ) structures, for the single steps that a search with the learned potential OrbMol-v2 found likeliest. Saddles have transition-state theory's rates, and bonds that break without one a ceiling, from rejoining at every collision. The rates are for 10 Pa of the vapour in 100 Pa of N2, and are forward ones alone, so less is lost where the products rejoin. Surfaces, chains and routes of several steps aren't counted, and can be far faster. Against 5 measured rates of silanes' and aluminium alkyls' eliminations at high pressure, the rates were off by a mean factor of 18.1 in ωB97M-V, 19.8 in PBE0-D3(BJ) and 86.0 in r²SCAN-D4. As free-energy barriers, in ωB97M-V, 8 differences between them of over 0.2 eV (0.68 on average) were 29% off, and 100% had the right sign. So ωB97M-V missed our pass mark (tenfold, with differences under 50% off and 85% right in sign). No transition metal's rate was checked, nor the slowing at low pressure. These rates aren't in the simulation.", "Ni(Me-amd)2": {"fastest_at_400_°C": "Ni(Me-amd)2 → NiH(Me-amd) + CH3NC(CH3)NCH2", "doubts": ["Some of these results are doubtful; see the notes after them."], "log10 of a ceiling on the calculated channels' forward rate per second at 200, 300 and 400 °C": {"ωB97M-V": [-7.4, -2.3, 1.3], "PBE0-D3(BJ)": [-8.8, -3.4, 0.4], "r²SCAN-D4": [-7.5, -3.5, -0.3], "ωB97M(2)": [-10.5, -4.7, -1.8], "CCSD(T)": [-9.3, -5.1, -1.8]}, "notes_on_the_results": {"doubts": ["The fastest channel, Ni(Me-amd)2 → NiH(Me-amd) + CH3NC(CH3)NCH2, needs a change of spin, so its real rate may be lower by many powers of ten.", "ωB97M-V's energy of Ni(Me-amd)2 → NiH(Me-amd) + CH3NC(CH3)NCH2 is 43 kJ/mol below CCSD(T)'s 326 (both electronic), so the main value is unsure.", "The energy of Ni(Me-amd)2 → NiH(Me-amd) + CH3NC(CH3)NCH2 by ωB97M(2) lies 43 kJ/mol outside the other functionals' 283 to 305 (all electronic). Either side may be wrong."]}}, "SiHCl3": {"fastest_at_400_°C": "SiHCl3 → SiCl2 + HCl", "log10 of the calculated channels' forward rate per second at 200, 300 and 400 °C": {"ωB97M-V": [-18.0, -12.5, -8.6], "PBE0-D3(BJ)": [-16.2, -11.0, -7.4], "r²SCAN-D4": [-15.6, -10.5, -7.0], "ωB97M(2)": [-18.8, -13.1, -9.2], "CCSD(T)": [-18.4, -12.8, -8.9]}}, "H2": {"fastest_at_400_°C": "H2 → 2 H", "log10 of a ceiling on the calculated channels' forward rate per second at 200, 300 and 400 °C": {"ωB97M-V": [-39.8, -31.6, -25.8], "PBE0-D3(BJ)": [-38.0, -30.1, -24.5], "r²SCAN-D4": [-39.4, -31.3, -25.6], "ωB97M(2)": [-39.8, -31.6, -25.8], "CCSD(T)": [-40.2, -31.9, -26.1]}}}}, "simulated_growth": {"about": "Simulated every 25 °C. Growth is the metal's atoms a nm² in the last cycle, and counts from 0.15. It's unlimited, as in chemical vapour deposition, if it's over 30 or if a dose of the precursor by itself still deposits over a quarter as much after 200 to 1,900 s of it, on the shared steps, which lack any traps or routes that this cycle's add. That deposit may then still be changing, by tenfold or more. What one reactant deposits otherwise is named at about that share, and etching is a net loss of the metal. Such rates assume an endless supply of gas. Self-limited growth needn't be saturated, since the cycle may clear the residues that stop a reactant by itself. A window is where growth is self-limited, the metal's share of the deposit is within 9 at.% of the film's, the precursor doesn't go on depositing with its residues, and no foreign solid is named. One is named only if it's favoured at the end of every dose (in unlimited growth, of the precursor's), among the elements and the incomplete set of compounds, nearly all binary, that were calculated. The face also has to hold over one atom a nm² of each of its foreign elements, even if only in whole ligands, so a solid may be favoured within a window too. Of several, the one that gains most for each of its atoms is named, though another may be more stable. All four functionals put every checked deposition from a halide, a carbonyl or RuO4 too far uphill, by about half of its enthalpy's mean size, so a lack of growth, or etching, may be false even where they agree.", "doubt": "Any metal from the precursor by itself grows at this compound face's rates, though it would soon cover the face, so such growth may be false. As the precursor lands, a ligand already lets go of much of its hold on the metal, so its binding includes that, and its first barriers aren't those of the whole molecule. Whether a search finds such a form is partly chance, and can make similar precursors' binding differ by over 2 eV. The precursor's carbon has no sink in the model's main runs, so any that stays shuts the face, and limits the growth by assumption. A lack of deposition by the precursor alone, or a window's upper end, is therefore no sign that it's stable. In the other limit, if its carbon can also become graphite with no barrier, which may be too easy, the precursor alone first goes on depositing at 175 °C in rev-vdW-DF2. Only bare C atoms and chains become graphite, so any other fragments can jam the face, and delay that by over 100 K. NiCl2 leaves as fast as its vapour pressure in the model allows at 325 to 425 °C in r²SCAN+rVV10. That rate is an upper bound, and the pressure can be several powers of ten off, so any etching, onset or end of growth there is unsure. Near or below the simulated amounts of Ni*, DFT's layers rebuild the face or react, so their saturation is unsure, and a real face may go on reacting.", "rev-vdW-DF2": {"outcomes": {"50 to 100 °C": "no growth of NiSi, with solid Si3N4 favoured", "125 °C": "no growth of NiSi, with solid C favoured", "150 to 550 °C": "unlimited growth, off the film's composition, with solid C favoured", "575 to 650 °C": "unlimited growth, off the film's composition"}, "°C": [100, 150, 200, 250, 300, 350, 400], "Ni in a cycle": [0.012, 0.2, 3.0, 39, 290, 1600, 7900], "Si in a cycle": [0.0054, 0.08, 0.27, 0.39, 0.61, 1.6, 2.1], "Ni from the precursor alone, with no sink for its carbon": [0, 0.13, 3.0, 39, 320, 1700, 7400], "Ni from the precursor alone, if its residues can form solids, and its carbon graphite, with no barrier": [0, 0.13, 3.0, 39, 310, 1000, 7200], "still_changing_in_the_last_cycle": "75 and 125 to 150 °C", "earlier_cycles_that_did_grow_where_the_last_doesn't,_if_ten_or_more": {"100 °C": 31}, "C left in broken ligands by its first dose": [22, 25, 25, 24, 15, 9.8, 3.0], "at_125_°C_where_the_cycles_give_no_growth": {"left_on_each_nm2": {"Ni*": 6.9, "Ni(CH3NC(CH3)NCH2)*": 2.9, "NiCl*": 2.7, "H*": 2.6}, "most_limiting_step": "Cl* + H* → HCl*, in the dose and purge of H2. Its barrier on the bare face is 1.62 eV. Made ten times faster both ways, it raises the growth a few cycles later from 0.053 to 0.52, the most of 15 tried that pile up no residue. Over the last 20 of 200 more cycles the mean growth is 0.55 with that haste, and 0.032 without."}}, "r²SCAN+rVV10": {"outcomes": {"50 to 150 °C": "no growth of NiSi, with solid Si3N4 favoured", "175 °C": "no growth of NiSi, with solid C favoured", "200 to 450 °C": "unlimited growth, off the film's composition, with solid C favoured", "475 to 650 °C": "unlimited growth, off the film's composition, with solid Si3N4 favoured"}, "°C": [100, 150, 200, 250, 300, 350, 400], "Ni in a cycle": [0.035, 0.0091, 0.19, 3.3, 200, 1000], "Si in a cycle": [0.018, 0, 0.07, 0.57, 1.1, 5.0], "Ni from the precursor alone, with no sink for its carbon": [0, 0.03, 3.2, 30, 130, 330], "Ni from the precursor alone, if its residues can form solids, and its carbon graphite, with no barrier": [0, 0.03, 3.3, 30, 100, 200], "still_changing_in_the_last_cycle": "175 °C", "earlier_cycles_that_did_grow_where_the_last_doesn't,_if_ten_or_more": {"125 °C": 57, "150 °C": 15}, "C left in broken ligands by its first dose": [24, 25, 25, 25, 24, 18, 4.3], "at_175_°C_where_the_cycles_give_no_growth": {"left_on_each_nm2": {"Ni*": 6.8, "H*": 4.9, "NiCl*": 3.6, "Ni(CH3NC(CH3)NCH2)*": 2.4}, "most_limiting_step": "Cl* + H* → HCl*, in the dose and purge of H2. Its barrier on the bare face is 1.88 eV. Made ten times faster both ways, it raises the growth a few cycles later from 0.049 to 0.15, the most of 14 tried that pile up no residue. Over the last 20 of 200 more cycles the mean growth is 0.38 with that haste, and 0.039 without."}}, "optB88-vdW": {"outcomes": {"50 to 75 °C": "no growth of NiSi, with solid Si3N4 favoured", "100 to 150 °C": "no growth of NiSi, with solid C favoured", "175 to 400 °C": "unlimited growth, off the film's composition, with solid C favoured", "425 to 650 °C": "unlimited growth, off the film's composition, with solid Si3N4 favoured"}, "°C": [100, 150, 200, 250, 300, 350, 400], "Ni in a cycle": [0.01, 0.066, 1.2, 13, 47, 390], "Si in a cycle": [0, 0.021, 0.39, 0.61, 0.94, 2.6], "Ni from the precursor alone, with no sink for its carbon": [0.025, 0.069, 1.3, 16, 48, 140, 780], "Ni from the precursor alone, if its residues can form solids, and its carbon graphite, with no barrier": [0.025, 0.069, 1.3, 15, 48, 120, 680], "still_changing_in_the_last_cycle": "75 and 175 °C", "earlier_cycles_that_did_grow_where_the_last_doesn't,_if_ten_or_more": {"100 °C": 37, "125 °C": 15, "150 °C": 12}, "C left in broken ligands by its first dose": [18, 25, 25, 23, 12, 2.1, 0.51], "at_150_°C_where_the_cycles_give_no_growth": {"left_on_each_nm2": {"Ni*": 7.0, "NiCl*": 4.2, "H*": 3.4, "Ni(CH3NC(CH3)NCH2)*": 2.0}, "most_limiting_step": "Cl* + H* → HCl*, in the dose and purge of H2. Its barrier on the bare face is 1.67 eV. Made ten times faster both ways, it raises the growth a few cycles later from 0.066 to 0.44, the most of 16 tried that pile up no residue. Over the last 20 of 200 more cycles the mean growth is 0.68 with that haste, and 0.064 without."}}, "RPBE": {"outcomes": {"50 to 125 °C": "no growth of NiSi", "150 to 625 °C": "unlimited growth, off the film's composition, with solid C favoured", "650 °C": "unlimited growth, off the film's composition"}, "°C": [100, 150, 200, 250, 300, 350, 400], "Ni in a cycle": [0.056, 0.44, 2.7], "Si in a cycle": [0, 0, 0, 0, 0.0068, 0.04, 0.24], "Ni from the precursor alone, with no sink for its carbon": [0, 0.17, 2.8], "Ni from the precursor alone, if its residues can form solids, and its carbon graphite, with no barrier": [0, 0.17, 2.8], "still_changing_in_the_last_cycle": "100 °C", "earlier_cycles_that_did_grow_where_the_last_doesn't,_if_ten_or_more": {"100 °C": 40, "125 °C": 41}, "C left in broken ligands by its first dose": [13, 13, 13, 12, 11, 6.7, 0.24], "at_125_°C_where_the_cycles_give_no_growth": {"left_on_each_nm2": {"Ni*": 7.0, "NiCl*": 4.9, "Ni(CH3NC(CH3)NCH2)*": 2.1, "H*": 1.5}, "most_limiting_step": "Ni(Me-amd)* + H* → Ni* + HMe-amd*, in the dose and purge of Ni(Me-amd)2. Its barrier on the bare face is 1.10 eV. Made ten times faster both ways, it raises the growth a few cycles later from 0.14 to 0.54, the most of 6 tried that pile up no residue. Over the last 20 of 200 more cycles the mean growth is 0.54 with that haste, and 0.14 without. It makes a bare adatom, which real growth may not need."}}, "rev-vdW-DF2, if every adsorbate crowds every other": {"50 to 125 °C": "no growth of NiSi, with solid Si3N4 favoured", "150 °C": "no growth of NiSi, with solid C favoured", "175 to 200 °C": "no growth of NiSi, with solid Si3N4 favoured", "225 to 650 °C": "unlimited growth, off the film's composition, with solid C favoured"}, "rev-vdW-DF2, if a metal atom can join or leave the film with one halogen, as at a kink": {"50 to 100 °C": "no growth of NiSi, with solid Si3N4 favoured", "125 °C": "no growth of NiSi, with solid C favoured", "150 to 550 °C": "unlimited growth, off the film's composition, with solid C favoured", "575 to 650 °C": "unlimited growth, off the film's composition"}}, "one_simulated_cycle": {"about": "Cycle 100 of rev-vdW-DF2's simulation at 150 °C, on each nm². Only the largest amounts are given.", "doses": [{"dose": "Ni(Me-amd)2", "gases_given_off_less_taken_up": {"CH3NC(CH3)NCH2(g)": 0.41, "H2(g)": 0.33, "Ni(Me-amd)2(g)": -0.2}, "left_after_its_purge": {"Ni*": 7.0, "NiCl*": 3.8, "Ni(CH3NC(CH3)NCH2)*": 2.9, "NiCl2*": 0.56, "Cl*": 0.54, "H*": 0.36}, "change_in_solids": {"Ni(s)": 0.041, "Ni2Si(s)": -0.033}}, {"dose": "SiHCl3", "gases_given_off_less_taken_up": {"H2(g)": 0.14, "SiHCl3(g)": -0.08, "HCl(g)": 0.0056}, "left_after_its_purge": {"Ni*": 7.0, "NiCl*": 3.4, "Ni(CH3NC(CH3)NCH2)*": 2.9, "NiCl2*": 0.82, "Cl*": 0.65, "H*": 0.16}, "change_in_solids": {"Ni2Si(s)": 0.11}}, {"dose": "H2", "gases_given_off_less_taken_up": {"H2(g)": -0.34, "HCl(g)": 0.23}, "left_after_its_purge": {"Ni*": 7.0, "NiCl*": 3.8, "Ni(CH3NC(CH3)NCH2)*": 2.9, "H*": 0.62, "NiCl2*": 0.48}, "change_in_solids": {"Ni2Si(s)": -0.063, "Ni(s)": -0.043}}]}, "simulated_window_up_to_400_°C": {"rev-vdW-DF2": "none", "r²SCAN+rVV10": "none", "optB88-vdW": "none", "RPBE": "none", "agreement": "No functional has one.", "rev-vdW-DF2, if every adsorbate crowds every other": "none", "rev-vdW-DF2, if a metal atom can join or leave the film with one halogen, as at a kink": "none"}}